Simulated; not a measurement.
{"formula": "La4GaTe2Se", "space_group": "P2/m", "property": "Bader charges", "method": {"name": "r²SCAN+rVV10, with Bader's analysis of the density", "program": "our DFT code", "known_error": "In our tests on over 100 crystals, our DFT code's and VASP's mean charges of an element differed by 0.01 e in the median, and by about 0.3 e at most, in perchlorates, where our DFT code's match a calculation with all the electrons."}, "notes": ["A Bader charge is not an oxidation state: in a salt it's usually smaller, and in an alloy it also counts how the atoms share the space.", "Our own script averages the atoms' charges, and gives any maximum of the density on a bond between two like atoms of a non-metal or metalloid to those atoms.", "Electrons between the atoms, as in an electride, count as an atom's unless the density has a maximum there.", "The values leave out spin–orbit coupling."], "values": {"mean_charges_e": {"La": 1.51, "Ga": -1.83, "Te": -1.36, "Se": -1.47}, "mean_basin_volumes_Å3": {"La": 24.7, "Ga": 36.9, "Te": 42.3, "Se": 34.4}}, "structure": {"cell": {"a": 7.722, "b": 4.44, "c": 7.857, "beta": 108.99}, "sites": [["La", "2m", 0.2515, 0, 0.7714], ["La", "2n", 0.24, 0.5, 0.2303], ["Ga", "1a", 0, 0, 0], ["Te", "1f", 0, 0.5, 0.5], ["Te", "1g", 0.5, 0, 0.5], ["Se", "1e", 0.5, 0.5, 0]], "relaxed_in": "r²SCAN+rVV10", "starting_structure": "a calculated one from the Alexandria database"}, "ground_state": {"method": "r²SCAN+rVV10", "program": "our DFT code", "energy_above_hull_meV_per_atom": 19, "magnetic_order": "none"}, "run_times": {"this_property": ["Our DFT code, r²SCAN+rVV10 single point with Bader charges (8 atoms, 336 k-points): 20 s on 16 vCPUs (AMD EPYC)."]}}